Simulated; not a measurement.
{"formula": "Sr2Ag3ZnGa4", "space_group": "P-4m2", "property": "relaxed structure and formation energy", "method": {"name": "r²SCAN", "program": "dft", "known_error": "On alloys and other crystals with few anions or none in our tests, it missed measured formation enthalpies by 0.05 eV per atom and volumes by 1.5% on average. Its competing phases and elements may have used any of our builds. Put on one zero, their energies agreed within 0.13 meV per atom in nine of ten, but about one magnetic run in fifty ended in another state."}, "notes": ["A learned potential took the relaxation's first steps, and DFT finished it. No distortion of lower symmetry was looked for, except any that an order of spins or orbitals brings, so the crystal may be unstable against one.", "The hull is built from a list of measured and predicted phases of these elements, in the same method. Most of those were relaxed by a learned potential and then loosely by DFT, which in a few left the potential's cell as it was.", "In our tests the cohesive energies of 22 transition metals missed by 0.4 eV per atom on average, and a compound carries its elements' errors in proportion.", "The states at the Fermi level are averaged over about 0.1 eV.", "A label such as Ag1 counts that element's sites, in the structure's order.", "The formation energy is relative to fcc Sr (ferromagnetic in r²SCAN, unlike the real metal; the moments lower that metal by about 8 meV per Sr atom), fcc Ag, hcp Zn and α-Ga.", "Our list of phases has no other structure of this formula, so none was compared."], "values": {"formation_energy_eV_per_atom": -0.326, "energy_above_hull_meV_per_atom": 51, "cohesive_energy_eV_per_atom": 2.83, "band_gap_eV": 0.0, "states_at_fermi_level_per_eV_per_atom": 0.42, "unenhanced_sommerfeld_coefficient_mJ_per_K2_per_mol_of_atoms": 0.99, "density_g_per_cm3": 6.52, "volume_Å3_per_atom": 21.48, "magnetic_order": "none", "dimensions_of_bonding": 3, "is_polar": false, "nearest_neighbours_Å": {"Ag–Ga": 2.61, "Zn–Ga": 2.61, "Sr–Ag": 3.4}, "neighbours": {"Sr": "6 Ag (4 at 3.40 and 2 at 3.49 Å), 8 Ga (4 at 3.41 and 4 at 3.54 Å) and 2 Zn at 3.49 Å", "Ag1": "4 Ga at 2.61 Å, 4 Zn at 3.14 Å and 4 Sr at 3.49 Å [distorted cuboctahedron]", "Ag2": "5 Ga (1 at 2.61 and 4 at 2.66 Å) and 4 Sr at 3.40 Å", "Zn": "4 Ga at 2.61 Å, 4 Ag at 3.14 Å and 4 Sr at 3.49 Å [distorted cuboctahedron]", "Ga1 and Ga2": "4 Ag at 2.66 Å, 4 Ga at 3.14 Å and 4 Sr at 3.54 Å [distorted cuboctahedron]", "Ga3": "3 Ag at 2.61 Å, 2 Zn at 2.61 Å and 4 Sr at 3.41 Å"}, "lowest_mixture_of_other_formulas": [{"formula": "SrGa2", "space_group": "P6/mmm", "share_of_atoms": 0.375, "formation_energy_eV_per_atom": -0.602, "structure_is_from": "the Materials Project"}, {"formula": "SrAg8Zn4", "space_group": "I4/mmm", "share_of_atoms": 0.325, "formation_energy_eV_per_atom": -0.135, "structure_is_from": "OQMD"}, {"formula": "SrAgGa3", "space_group": "I-4m2", "share_of_atoms": 0.25, "formation_energy_eV_per_atom": -0.428, "structure_is_by_analogy": true}, {"formula": "Ag", "share_of_atoms": 0.05}], "energy_above_that_mixture_meV_per_atom": 51}, "structure": {"cell": {"a": 4.442, "c": 10.884}, "sites": [["Sr", "2g", 0, 0.5, 0.2471], ["Ag", "1a", 0, 0, 0], ["Ag", "2g", 0, 0.5, 0.6341], ["Zn", "1b", 0.5, 0.5, 0], ["Ga", "1c", 0.5, 0.5, 0.5], ["Ga", "1d", 0, 0, 0.5], ["Ga", "2g", 0, 0.5, 0.8741]], "relaxed_in": "r²SCAN", "before_relaxation": {"source": "a calculated one from the Alexandria database", "space_group": "P-4m2", "cell": {"a": 4.465, "c": 11.084}, "sites": [["Sr", "2g", 0, 0.5, 0.2476], ["Ag", "1a", 0, 0, 0], ["Ag", "2g", 0, 0.5, 0.6349], ["Zn", "1b", 0.5, 0.5, 0], ["Ga", "1c", 0.5, 0.5, 0.5], ["Ga", "1d", 0, 0, 0.5], ["Ga", "2g", 0, 0.5, 0.8721]]}}, "notes_on_the_results": {"notes": ["No lower state came from starting with parallel spins."]}, "run_times": {"relaxation_and_ground_state": ["The learned potential PET-MAD, first guess at the structure, which DFT may not use (10 atoms): 12 s on 4 vCPUs (AMD EPYC).", "r²SCAN single point, 5 runs (10 atoms): from 11 s (144 k-points, light settings) to 24 s (144 k-points, spin-polarised, light settings) on 4 vCPUs (AMD EPYC), summing to 97 s.", "r²SCAN relaxation, 2 runs (10 atoms, 5 steps): 12 s (196 k-points) and 19 s (384 k-points) on 16 vCPUs (AMD EPYC).", "r²SCAN single point with band energies (10 atoms, 200 k-points, bands at 121 k-points): 17 s on 16 vCPUs (AMD EPYC).", "Together these used 20 vCPU-minutes."]}}